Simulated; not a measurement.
{"formula": "Na2PHS4", "space_group": "Pmn2_1", "property": "band gap", "method": {"name": "HSE06, without phonons or spin–orbit coupling, but for the values that name the coupling", "program": "dft", "known_error": "In our tests on 150 semiconductors to which it gave 1 to 4 eV, HSE06 missed the measured gap by 0.3 eV on average, and was up to about 1 eV too narrow in ionic ones."}, "notes": ["HSE06's band edges were sought on its k-mesh, at points where the ground state's bands lie at or near their edges, and where its own levels pointed to a narrower gap. So a place that symmetry doesn't fix is usually taken from those bands, and is only rough.", "Coordinates of k are in the reciprocal axes of the conventional cell."], "caution": "The crystal's structure or ground state is in some doubt; see the notes after the results.", "structure": {"cell": {"a": 10.594, "b": 5.997, "c": 5.734}, "sites": [["Na", "4b", 0.252, 0.2552, 0], ["P", "2a", 0, 0.6192, 0.0591], ["H", "2a", 0, 0.3729, 0.4471], ["S", "2a", 0, 0.3041, 0.9448], ["S", "2a", 0, 0.5961, 0.437], ["S", "4b", 0.1674, 0.774, 0.9927]], "relaxed_in": "r²SCAN+rVV10", "starting_structure": "a calculated one from the Alexandria database"}, "values": {"band_gap_eV": 3.3, "gap_type": "indirect", "valence_top_at": "zone-boundary point k = (0, 0.5, 0)", "conduction_bottom_at": "near k = (0, 0, 0.47)", "least_direct_gap_eV": 3.74, "least_direct_gap_at": "near k = (0, 0, 0.47)", "band_gap_with_spin_orbit_eV": 3.3}, "ground_state": {"method": "r²SCAN+rVV10", "program": "dft", "energy_above_hull_meV_per_atom": 62, "band_gap_eV": 2.49, "magnetic_order": "none"}, "notes_on_the_results": {"notes": ["Spin–orbit coupling doesn't change the gap in r²SCAN on this structure, and so is taken not to change HSE06's.", "The remaining notes are on the crystal's structure and ground state.", "The crystal's relaxation moved far from the starting structure."]}, "run_times": {"this_property": ["HSE06 single point with band energies (16 atoms, 32 k-points, bands at 2 k-points): 20 s on 16 vCPUs (Intel Xeon).", "r²SCAN single point, 2 runs (16 atoms): 16 s (36 k-points) and 34 s (120 k-points) on 4 vCPUs (Intel Xeon).", "r²SCAN single point with band energies (16 atoms, 36 k-points, bands at 66 k-points): 12 s on 16 vCPUs (Intel Xeon).", "r²SCAN single point with band energies, 3 runs (16 atoms, 36 k-points): from 10 s (bands at 7 k-points) to 16 s (bands at 26 k-points) on 4 vCPUs (Intel Xeon), summing to 38 s.", "r²SCAN+SOC single point with band energies (16 atoms, 36 k-points, with a search for the band edges over many further k-points): 2.1 min on 16 vCPUs (Intel Xeon).", "Together these used 47 vCPU-minutes.", "Of these, the runs added for a study of the band edges with spin–orbit coupling (methods run: r²SCAN, r²SCAN+SOC) used 42 vCPU-minutes.", "A calculation may also rest on runs that weren't added for it."]}}